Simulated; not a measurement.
{"formula": "V3Cr3Mn2", "space_group": "Pmmm", "property": "plasma frequency and Fermi velocity", "method": {"name": "r²SCAN", "program": "The DFT code and BoltzTraP2 26.3.1", "known_error": "In our tests on 28 metals, its plasma frequencies missed the measured ones by 13% in the median and were mostly too high, most of all in the magnets Fe and FeSn, at 1.7 and 2.6 times the measured."}, "notes": ["BoltzTraP2 interpolated the bands from 816 irreducible k-points. The sums over the Fermi surface are at 300 K, without spin–orbit coupling. The plasma frequency is Drude's, unscreened. All electrons are taken to have one mean free path λ, which isn't calculated. Correlations that make electrons heavier are left out.", "These are the figures of the magnetic order that is given, and can change much with that order.", "The remaining notes are on the crystal's structure and ground state.", "r²SCAN puts the magnetic metals Cr, Fe and Co too low in energy beside many of their compounds, so one that has been made can seem unstable, most of all where that element is among its competing phases.", "r²SCAN can give a metal moments that are too large, or that the real one lacks, and can choose the wrong order.", "r²SCAN's large moments on V or Cr made several metals' volumes over 5% too large in our tests."], "structure": {"cell": {"a": 4.17, "b": 4.187, "c": 5.94}, "sites": [["V", "1a", 0, 0, 0], ["V", "1c", 0, 0, 0.5], ["V", "1f", 0.5, 0.5, 0], ["Cr", "1h", 0.5, 0.5, 0.5], ["Cr", "2r", 0, 0.5, 0.2508], ["Mn", "2s", 0.5, 0, 0.2495]], "relaxed_in": "r²SCAN", "starting_structure": "a calculated one from the Alexandria database"}, "values": {"plasma_frequency_eV": 4.09, "rms_fermi_velocity_1e5_m_per_s": 4.15, "resistivity_times_mean_free_path_1e-16_ohm_m2": 13.5, "lowest_plasma_frequency_eV": 3.66, "highest_plasma_frequency_eV": 4.77, "resistivity_times_mean_free_path_along_best_axis_1e-16_ohm_m2": 10.4, "resistivity_times_mean_free_path_along_worst_axis_1e-16_ohm_m2": 16.2, "spin_polarisation_of_current_percent": -2}, "ground_state": {"method": "r²SCAN", "program": "dft", "energy_above_hull_meV_per_atom": 21, "magnetic_order": "ferrimagnetic"}, "notes_on_the_results": {"notes": ["The plasma frequency is 4.77 eV along c, 3.75 along a and 3.66 along b, with a root mean square of 4.09.", "The resistivity times λ is 10.4 × 10⁻¹⁶ Ω m² along c, 15.7 along a and 16.2 along b, with a harmonic mean of 13.5.", "The mean plasma frequency is 2.86 eV for the majority spin and 2.92 eV for the minority spin, which add in squares. In these sums the two spins have 0.12 and 0.36 states per eV and atom, with root-mean-square velocities of 5.70 and 3.45 × 10⁵ m/s. With one relaxation time, the current's spin polarisation is 2%, in favour of the minority spin."]}, "run_times": {"this_property": ["r²SCAN single point with band energies, 6 runs (8 atoms, 840 k-points, spin-polarised): from 16 s (bands at 140 k-points) to 21 s (bands at 320 k-points) on 16 vCPUs (AMD EPYC), summing to 2.0 min.", "BoltzTraP2, band interpolation and Boltzmann transport, 3 runs (8 atoms, 14 bands): from 13 s (140 irreducible k-points) to 18 s (816 irreducible k-points) on 4 vCPUs (AMD EPYC), summing to 44 s.", "Together these used 34 vCPU-minutes."]}}